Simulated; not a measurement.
{"material": "amorphous SiO₂/largely crystalline HfO₂ with an oxide layer of 75% Ta and 25% Sn", "family": "dipole layers between amorphous silica and largely crystalline hafnia", "design": {"dopant": "Ta", "codopant": "Sn", "share": 25}, "added_cations_1e14_per_cm2": {"Sn": 1.81, "Ta": 5.44}, "method": "Learned potentials made this structure. NEP89 quenched the two films, and PET-MAD relaxed them, and then, with every mass set to 25 u, melted the middle of the stack at 5000 K, held it at 3200 K for 4.5 ps, cooled it to 1400 K in 9 ps and then to 100 K, and relaxed it. r²SCAN at 500 eV (PAW, Γ point, dipole correction) then relaxed it for up to 12 steps, towards 0.12 eV/Å. Atoms tagged 0 stayed where the potentials put them, and those tagged 2 moved as one body. The undoped stacks' and crystalline oxides' values were calculated beforehand in the DFT code, with the same PAW files. A threshold shift is the vacuum step of a blank, which is the same stack with a layer of HfO₂, less this stack's.", "check_against_measurements": "This method missed its check: for six elements, differences between mean shifts were 0.32 V off, where 0.25 was allowed and predicting no change gives 0.44. That supports a large change's direction, and not its size. The other quantities are unchecked. No measured shift was compared for Sn.", "limits": "There is no silicon channel, gate metal or fixed charge, and the layer was put at the interface by hand. The potentials have no explicit long-range electrostatics. PET-MAD's energies favour large dipoles more than r²SCAN's do, so it probably exaggerates differences between layers. The slab's free faces can set its gap. The melt's height is fixed by an assumed volume for each oxide, which the added thickness mostly repeats.", "note": "This is one small glass. Its step scatters from glass to glass by 0.6 to 1.2 V, depending on the layer, so only the mean of many is a prediction. A state's shares are as the DFT code divides it among the atoms, and another division would give other shares.", "zero_of_the_shifts": "The blank only adds HfO₂ to HfO₂, which should shift nothing, yet its vacuum step lies 0.26 ± 0.05 V from that of the stack with no layer, for an unknown cause. So the zero of these shifts is unsure by about that much, and those from the blank were mostly more negative than the measured ones. This layer's mean shift is negative from the blank and positive from the stack with no layer, so the calculation doesn't show which way it moves a threshold.", "threshold_shift_of_all_cells_V": {"mean": -0.155, "standard_error": 0.073, "cells": 118, "mean_from_the_stack_with_no_layer": 0.145}, "r2SCAN": {"vacuum_step_hafnia_less_silica_eV": -1.697, "slab_gap_eV": 3.531, "highest_filled_state_shares": {"O": 0.96, "Si": 0.0, "Hf": 0.04, "Sn": 0.0, "Ta": 0.0}, "lowest_empty_state_shares": {"O": 0.45, "Si": 0.0, "Hf": 0.07, "Sn": 0.19, "Ta": 0.29}, "threshold_shift_V": 0.813, "largest_force_left_eV_per_angstrom": 0.077, "dopants": {"Sn": {"effective_coordination_number": 5.41, "oxygen_bond_angstrom": 2.047, "share_of_its_oxygens_on_Si": 0.09, "share_of_its_oxygens_on_Hf": 0.55}, "Ta": {"effective_coordination_number": 4.94, "oxygen_bond_angstrom": 1.946, "share_of_its_oxygens_on_Si": 0.0, "share_of_its_oxygens_on_Hf": 0.79}}, "Si_O_Si_bridges": 47, "oxygens_on_one_Si": 2, "O_O_bonds": 0}, "structure_from_the_learned_potentials": {"cell_angstrom": [10.5, 10.5, 30.0], "elements": "O Si O O O O Si O O O Si O O Si O O Si Si Si O O Si O O O Si Si O Si O O O Si O O Si Si O O Si O Si O Si O O O O Si Si O O Si O O Si O O Si O O O O O O O Si O O O Si O O O Hf O O O O O Hf O O Hf O O Hf O O O Hf O O O Hf O O O Hf O Hf O O O O O O O O O O O Hf O O Hf Hf Hf O O Hf O O Hf Hf Hf Hf Hf Hf Hf O O O Hf Hf Hf O O O O O O Hf O O O O Sn O O Ta O O O O O O Ta Sn O O Ta O O Ta Ta O Ta O O O", "tags": "010010001011001101110100101100110100100110001000000100100001011101101111112212221112112212212112212111222112122222112122222121222111111121111212111111111111111111111111111", "positions_angstrom": [[7.891, 5.193, 6.601], [9.332, 1.777, 10.667], [6.822, 0.282, 8.33], [1.609, 0.13, 8.281], [1.898, 1.616, 10.558], [0.536, 1.276, 6.16], [8.693, 3.921, 7.265], [8.406, 7.182, 8.302], [3.478, 9.208, 12.219], [0.491, 7.145, 8.194], [8.842, 4.68, 10.375], [7.808, 1.69, 10.147], [2.058, 3.404, 5.651], [9.74, 7.282, 9.241], [9.679, 6.098, 10.364], [7.036, 8.87, 10.179], [4.563, 2.6, 8.539], [2.436, 8.121, 11.633], [2.139, 5.183, 11.72], [7.339, 5.012, 10.862], [5.439, 8.671, 8.034], [9.951, 9.34, 11.452], [3.94, 5.146, 5.512], [1.858, 6.798, 5.921], [2.372, 5.33, 10.1], [4.308, 0.776, 6.211], [6.016, 5.774, 11.438], [2.693, 6.639, 12.326], [6.03, 9.64, 9.184], [7.02, 7.79, 6.128], [3.201, 0.803, 17.268], [4.034, 1.264, 12.147], [7.302, 1.797, 8.597], [9.835, 8.743, 9.94], [4.41, 7.724, 5.766], [0.564, 7.515, 6.598], [7.065, 8.675, 11.794], [9.622, 7.086, 5.97], [4.414, 2.258, 5.462], [3.179, 2.353, 11.27], [9.804, 0.491, 11.581], [1.221, 1.483, 9.083], [6.127, 2.892, 8.637], [3.434, 6.524, 6.248], [1.81, 3.952, 14.815], [3.928, 3.719, 7.585], [5.436, 10.142, 5.853], [4.317, 1.161, 7.802], [8.194, 6.815, 6.722], [3.628, 3.622, 5.996], [8.135, 2.38, 7.313], [0.655, 5.168, 12.356], [0.884, 2.815, 6.58], [3.536, 6.479, 7.858], [10.138, 1.521, 9.294], [1.424, 10.497, 6.659], [8.848, 4.271, 8.826], [2.868, 0.084, 5.923], [5.616, 8.594, 6.417], [9.47, 3.35, 11.158], [0.703, 9.109, 6.34], [6.486, 7.196, 12.094], [2.806, 3.709, 12.092], [4.86, 10.256, 10.144], [10.112, 3.799, 6.492], [4.069, 2.803, 10.027], [3.459, 6.424, 9.494], [1.507, 2.741, 8.096], [4.903, 6.061, 10.242], [8.626, 8.804, 12.269], [4.611, 10.272, 11.76], [2.862, 7.855, 10.066], [9.224, 1.421, 16.358], [4.439, 5.542, 15.578], [10.112, 0.672, 23.009], [8.365, 10.055, 22.722], [5.242, 8.638, 18.394], [6.613, 9.733, 24.533], [8.364, 7.332, 22.53], [8.36, 2.082, 22.522], [10.046, 5.183, 18.811], [1.744, 9.073, 18.654], [6.756, 7.346, 16.336], [4.862, 8.586, 24.111], [3.346, 3.416, 20.319], [10.084, 1.317, 20.957], [1.361, 8.588, 24.114], [1.361, 4.809, 22.724], [6.678, 0.81, 20.796], [4.862, 10.056, 22.719], [8.361, 3.333, 24.108], [6.589, 6.096, 20.924], [8.363, 4.807, 22.722], [1.172, 4.738, 17.487], [8.618, 7.679, 20.336], [3.113, 2.041, 24.478], [3.117, 7.292, 24.486], [5.501, 4.86, 12.685], [6.612, 5.921, 23.013], [6.121, 0.704, 17.014], [1.382, 2.03, 20.354], [7.09, 4.747, 15.794], [4.86, 4.808, 22.723], [6.609, 7.293, 24.481], [6.611, 2.041, 24.476], [6.509, 3.372, 20.886], [9.068, 4.407, 17.009], [4.858, 7.333, 22.527], [1.167, 6.633, 19.116], [4.86, 2.082, 22.522], [10.108, 2.039, 24.481], [1.361, 10.057, 22.721], [3.112, 0.672, 23.007], [1.359, 7.335, 22.532], [10.262, 8.722, 20.627], [8.27, 2.161, 20.474], [8.363, 8.585, 24.113], [5.665, 4.126, 14.517], [3.111, 9.734, 24.534], [1.358, 2.084, 22.524], [4.86, 3.333, 24.108], [10.114, 9.732, 24.537], [10.109, 7.29, 24.49], [1.598, 7.985, 20.51], [10.111, 5.923, 23.016], [1.269, 7.635, 17.105], [1.36, 3.335, 24.11], [6.614, 0.67, 23.006], [3.111, 5.923, 23.015], [6.772, 10.196, 18.953], [6.763, 8.661, 20.408], [3.513, 8.823, 20.258], [8.053, 6.228, 18.683], [6.726, 4.73, 19.423], [5.074, 7.463, 20.34], [4.855, 2.141, 20.463], [6.611, 4.481, 24.536], [9.929, 6.861, 17.308], [5.689, 3.033, 18.538], [3.164, 6.27, 20.787], [8.618, 3.84, 19.493], [10.111, 4.48, 24.538], [2.63, 4.939, 19.213], [3.11, 4.481, 24.538], [9.174, 6.344, 14.799], [0.92, 8.741, 11.924], [9.784, 6.06, 20.766], [0.32, 5.264, 14.271], [3.012, 0.962, 20.904], [0.91, 3.938, 19.844], [8.493, 3.051, 15.658], [1.538, 6.455, 15.417], [3.035, 6.337, 17.558], [4.512, 2.827, 15.518], [5.198, 6.02, 18.782], [0.625, 1.074, 18.641], [7.044, 2.612, 14.56], [9.803, 0.155, 17.709], [4.862, 7.078, 16.953], [9.622, 3.62, 14.373], [3.379, 3.642, 17.668], [2.671, 4.725, 16.241], [3.424, 8.623, 16.702], [6.042, 9.807, 12.422], [4.757, 1.934, 17.18], [8.29, 6.246, 16.438], [0.205, 9.385, 16.664], [3.501, 9.712, 18.312], [8.578, 9.226, 18.499], [4.795, 0.59, 19.11], [8.241, 1.127, 18.76]]}, "structure_after_r2SCAN": {"cell_angstrom": [10.5, 10.5, 30.0], "elements": "O Si O O O O Si O O O Si O O Si O O Si Si Si O O Si O O O Si Si O Si O O O Si O O Si Si O O Si O Si O Si O O O O Si Si O O Si O O Si O O Si O O O O O O O Si O O O Si O O O Hf O O O O O Hf O O Hf O O Hf O O O Hf O O O Hf O O O Hf O Hf O O O O O O O O O O O Hf O O Hf Hf Hf O O Hf O O Hf Hf Hf Hf Hf Hf Hf O O O Hf Hf Hf O O O O O O Hf O O O O Sn O O Ta O O O O O O Ta Sn O O Ta O O Ta Ta O Ta O O O", "tags": "010010001011001101110100101100110100100110001000000100100001011101101111112212221112112212212112212111222112122222112122222121222111111121111212111111111111111111111111111", "positions_angstrom": [[7.891, 5.193, 6.601], [9.319, 1.771, 10.671], [6.822, 0.282, 8.33], [1.609, 0.13, 8.281], [1.894, 1.617, 10.562], [0.536, 1.276, 6.16], [8.693, 3.921, 7.265], [8.406, 7.182, 8.302], [3.467, 9.189, 12.211], [0.491, 7.145, 8.194], [8.838, 4.687, 10.366], [7.8, 1.685, 10.145], [2.058, 3.404, 5.651], [9.74, 7.282, 9.241], [9.674, 6.104, 10.36], [7.032, 8.87, 10.183], [4.563, 2.6, 8.539], [2.413, 8.105, 11.633], [2.147, 5.162, 11.696], [7.337, 5.031, 10.835], [5.439, 8.671, 8.034], [9.937, 9.331, 11.455], [3.94, 5.146, 5.512], [1.858, 6.798, 5.921], [2.411, 5.301, 10.087], [4.308, 0.776, 6.211], [6.007, 5.788, 11.384], [2.658, 6.619, 12.321], [6.03, 9.64, 9.184], [7.02, 7.79, 6.128], [2.863, 0.535, 16.992], [4.038, 1.253, 12.149], [7.302, 1.797, 8.597], [9.823, 8.745, 9.94], [4.41, 7.724, 5.766], [0.564, 7.515, 6.598], [7.053, 8.665, 11.796], [9.622, 7.086, 5.97], [4.414, 2.258, 5.462], [3.18, 2.338, 11.269], [9.779, 0.48, 11.583], [1.221, 1.483, 9.083], [6.127, 2.892, 8.637], [3.434, 6.524, 6.248], [1.466, 3.631, 14.605], [3.928, 3.719, 7.585], [5.436, 10.142, 5.853], [4.317, 1.161, 7.802], [8.194, 6.815, 6.722], [3.628, 3.622, 5.996], [8.135, 2.38, 7.313], [0.629, 5.093, 12.221], [0.884, 2.815, 6.58], [3.536, 6.479, 7.858], [10.139, 1.525, 9.304], [1.424, 10.497, 6.659], [8.848, 4.271, 8.826], [2.868, 0.084, 5.923], [5.616, 8.594, 6.417], [9.439, 3.347, 11.153], [0.703, 9.109, 6.34], [6.466, 7.188, 12.092], [2.844, 3.702, 12.108], [4.852, 10.242, 10.146], [10.112, 3.799, 6.492], [4.069, 2.786, 10.028], [3.458, 6.429, 9.482], [1.507, 2.741, 8.096], [4.923, 6.111, 10.186], [8.613, 8.788, 12.272], [4.604, 10.253, 11.76], [2.829, 7.84, 10.066], [8.894, 1.128, 16.062], [4.108, 5.266, 15.332], [9.768, 0.439, 22.729], [8.021, 9.823, 22.442], [4.895, 8.368, 18.098], [6.269, 9.501, 24.254], [8.02, 7.099, 22.25], [8.016, 1.85, 22.242], [9.719, 4.903, 18.531], [1.388, 8.81, 18.378], [6.393, 7.027, 16.046], [4.518, 8.354, 23.831], [3.009, 3.156, 20.049], [9.74, 1.074, 20.681], [1.017, 8.355, 23.835], [1.017, 4.577, 22.444], [6.336, 0.564, 20.515], [4.518, 9.824, 22.439], [8.017, 3.1, 23.828], [6.264, 5.854, 20.64], [8.018, 4.574, 22.442], [0.86, 4.458, 17.245], [8.261, 7.426, 20.053], [2.769, 1.808, 24.198], [2.772, 7.059, 24.207], [5.429, 4.833, 12.558], [6.268, 5.688, 22.733], [5.787, 0.441, 16.732], [1.04, 1.779, 20.078], [6.73, 4.392, 15.656], [4.516, 4.576, 22.443], [6.265, 7.06, 24.202], [6.267, 1.808, 24.196], [6.165, 3.126, 20.616], [8.792, 4.121, 16.705], [4.514, 7.101, 22.247], [0.82, 6.371, 18.835], [4.516, 1.85, 22.242], [9.764, 1.807, 24.201], [1.017, 9.825, 22.442], [2.767, 0.439, 22.727], [1.014, 7.103, 22.252], [9.904, 8.469, 20.349], [7.929, 1.906, 20.19], [8.019, 8.353, 23.833], [5.364, 3.872, 14.276], [2.766, 9.501, 24.255], [1.014, 1.852, 22.245], [4.516, 3.1, 23.828], [9.77, 9.5, 24.258], [9.765, 7.058, 24.21], [1.238, 7.721, 20.224], [9.767, 5.69, 22.736], [0.918, 7.372, 16.825], [1.016, 3.103, 23.83], [6.27, 0.437, 22.727], [2.766, 5.691, 22.735], [6.43, 9.945, 18.67], [6.409, 8.41, 20.118], [3.172, 8.552, 19.969], [7.709, 5.949, 18.375], [6.379, 4.466, 19.148], [4.73, 7.212, 20.068], [4.515, 1.879, 20.177], [6.267, 4.249, 24.256], [9.59, 6.575, 17.016], [5.361, 2.747, 18.279], [2.812, 6.02, 20.519], [8.271, 3.58, 19.207], [9.767, 4.248, 24.258], [2.297, 4.685, 18.957], [2.766, 4.249, 24.258], [8.827, 5.994, 14.522], [0.904, 8.732, 11.926], [9.439, 5.816, 20.479], [0.01, 4.956, 14.054], [2.662, 0.705, 20.614], [0.57, 3.683, 19.588], [8.184, 2.767, 15.376], [1.211, 6.164, 15.17], [2.695, 6.068, 17.293], [4.183, 2.554, 15.247], [4.843, 5.752, 18.517], [0.279, 0.809, 18.361], [6.746, 2.382, 14.24], [9.462, -0.115, 17.427], [4.512, 6.811, 16.689], [9.327, 3.315, 14.086], [3.066, 3.363, 17.418], [2.354, 4.435, 15.994], [3.072, 8.346, 16.42], [6.031, 9.794, 12.429], [4.421, 1.667, 16.906], [7.944, 5.946, 16.172], [-0.14, 9.112, 16.386], [3.143, 9.443, 18.026], [8.232, 8.958, 18.217], [4.453, 0.31, 18.839], [7.9, 0.865, 18.48]]}, "run_times": ["melt and quench of 2 cells with the learned potential PET-MAD, 64 runs (171 atoms): 2,475 to 5,397 s each on 4 vCPUs (AMD EPYC, Intel Xeon).", "r²SCAN relaxation, 128 runs (171 atoms): 139 to 2,448 s each on 16 vCPUs (AMD EPYC, Intel Xeon).", "HSE06 single point, 4 runs (171 atoms): 484 to 1,053 s each on 16 vCPUs (AMD EPYC, Intel Xeon)."]}